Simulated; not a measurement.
{"formula": "MgIn2O4", "space_group": "Imma", "property": "elastic stiffness", "method": {"name": "r²SCAN, from the stresses under strains of about 1% with the atoms relaxed, at 0 K", "program": "dft", "known_error": "In our tests of r²SCAN on semiconductors and insulators without moments, the bulk modulus was typically 6% from the measured one (167 crystals), and the shear modulus 4%, mostly too high (57)."}, "notes": ["The constants are the independent ones, in Voigt's notation, with x along a and y in the plane of a and b.", "The first three moduli are a polycrystal's, as Hill's means of Reuss's and Voigt's bounds, and they give the sound speeds and the Debye temperature. The hydrostatic bulk modulus is a single crystal's, in the limit of zero pressure. The minimum conductivity is Cahill's estimate of what vibrations alone would carry in the same solid fully disordered, at high temperature, and isn't the crystal's.", "An elastically stable crystal can still have unstable vibrations.", "The remaining notes are on the crystal's structure and ground state.", "The gap of an oxide of Zn, Cd, In or tetravalent Sn in r²SCAN is often half the real one."], "structure": {"cell": {"a": 6.241, "b": 6.357, "c": 8.847}, "sites": [["Mg", "4c", 0.25, 0.25, 0.25], ["In", "4a", 0, 0, 0], ["In", "4e", 0, 0.25, 0.6308], ["O", "8h", 0, 0.0241, 0.2428], ["O", "8i", 0.2358, 0.25, 0.0119]], "relaxed_in": "r²SCAN", "starting_structure": "a calculated one from the Materials Project"}, "values": {"bulk_modulus_GPa": 156, "shear_modulus_GPa": 58.6, "young_modulus_GPa": 156, "poisson_ratio": 0.33, "elastically_stable": true, "elastic_constants_GPa": {"C11": 237, "C12": 86.1, "C13": 130, "C22": 265, "C23": 135, "C33": 202, "C44": 85.9, "C55": 78.6, "C66": 35.8}, "density_g_per_cm3": 6.02, "hydrostatic_bulk_modulus_GPa": 156, "bulk_modulus_bounds_GPa": [156, 156], "shear_modulus_bounds_GPa": [53.7, 63.5], "universal_anisotropy_index": 0.92, "bulk_over_shear_modulus": 2.66, "young_moduli_along_x_y_z_GPa": [153, 174, 97.1], "linear_compressibilities_along_x_y_z_per_TPa": [2.34, 1.91, 2.17], "longitudinal_sound_speed_km_per_s": 6.24, "transverse_sound_speed_km_per_s": 3.12, "mean_sound_speed_km_per_s": 3.5, "debye_temperature_K": 449, "minimum_lattice_thermal_conductivity_W_per_m_K": 1.3}, "ground_state": {"method": "r²SCAN", "program": "dft", "energy_above_hull_meV_per_atom": 33, "magnetic_order": "none"}, "run_times": {"this_property": ["r²SCAN relaxation in a fixed cell for the elastic constants, 6 runs (14 atoms, 5×5×5 k-mesh): from 6 s (4 steps) to 13 s (3 steps) on 16 vCPUs (AMD EPYC), summing to 49 s.", "r²SCAN relaxation in a fixed cell for the elastic constants (14 atoms, 5×5×5 k-mesh, 1 step): 15 s on 4 vCPUs (Intel Xeon Platinum 8488C).", "Together these used 14 vCPU-minutes."]}}